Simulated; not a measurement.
{"formula": "BeI2", "space_group": "I4_1/acd", "property": "lattice thermal conductivity", "of": {"temperature_K": 300}, "method": {"name": "the phonons' Boltzmann equation with three-phonon, four-phonon and isotope scattering, and wave-like tunnelling between branches, on forces from r²SCAN+rVV10", "program": "The DFT code, phono3py 4.13 and FourPhonon 1.3, with our own scripts for the force constants", "known_error": "In our test of r²SCAN near 300 K on 44 crystals that are bonded in three dimensions, it lay typically 13% above single crystals' measured values and 50% above polycrystals', and one in ten was off by a factor of 2."}, "notes": ["The conductivity is a mean over directions, for the perfect lattice as it is at 0 K, whether or not that survives to this temperature.", "The force constants were fitted to the forces in 30 randomly displaced supercells, with Born charges found by perturbation theory with r²SCAN.", "The strongest bonds set the cubic forces' share, which says little of a loosely held atom.", "The carriers' medians are weighted by the heat that each mode carries, and that of the free path needn't be the product of the other two. These medians follow whichever modes still carry the heat, so more scattering can raise them.", "Branches are counted from the lowest at each wavevector.", "The phonons' mesh has 150 wavevectors, and a listed mode's share of the heat is that of all its equivalent wavevectors together. The modes nearest Γ also stand for the longer waves that the mesh misses, so their shares, and those of the lowest frequencies, depend on the mesh.", "Tunnelling between branches is in the conductivity, and is left out of the shares of the heat and of the medians.", "An element's sites are numbered in the order in which the structure lists them.", "Wavevectors q are in the reciprocal axes of the conventional cell.", "The values leave out spin–orbit coupling.", "The remaining notes are on the crystal's structure and ground state.", "The gap of a halide in r²SCAN+rVV10 is typically 25 to 35% too narrow, by our tests.", "With spin–orbit coupling a gap in r²SCAN+rVV10 is usually too narrow, so it needn't be nearer the real one than the gap without."], "caution": "The crystal's structure or ground state is in some doubt; see the notes after the results.", "values": {"conductivity_W_per_m_K": 0.73, "conductivity_by_axis_W_per_m_K": {"a": 0.64, "b": 0.64, "c": 0.93}, "isotopically_pure_conductivity_W_per_m_K": 0.73, "conductivity_in_100_nm_grains_W_per_m_K": 0.59, "conductivity_by_axis_within_one_100_nm_grain_W_per_m_K": {"a": 0.52, "b": 0.52, "c": 0.73}, "frequency_below_which_heat_is_carried_in_100_nm_grains_cm-1": {"50%": 24, "90%": 88}, "percent_of_heat_by_the_lowest_three_branches_in_100_nm_grains": 53, "lattice_thermal_diffusivity_mm2_per_s": 0.65, "isochoric_heat_capacity_MJ_per_m3_K": 1.12, "heat_carriers": {"median_free_path_nm": 24, "median_speed_km_per_s": 1.4, "median_lifetime_ps": 17, "percent_of_heat_capacity_that_carries_half_the_heat": 0.79}, "frequency_below_which_heat_is_carried_cm-1": {"50%": 20, "90%": 80}, "percent_of_heat_by_frequency_cm-1": {"0 to 20": 51, "20 to 40": 28, "40 to 60": 6, "60 to 80": 4, "80 to 100": 4, "100 to 120": 1, "120 to 140": 2, "over 140": 3}, "percent_of_heat_by_branch": {"1": 27, "2": 17, "3": 19, "4": 4, "5": 3, "6": 3, "7 to 144": 27}, "modes_that_carry_the_most_heat": [{"branch": 3, "at": "q = (0, 0, 1/3)", "equivalent_wavevectors": 2, "frequency_cm-1": 12, "speed_km_per_s": 2.3, "lifetime_ps": 77, "percent_of_heat": 4.2}, {"branch": 3, "at": "q = (1/5, 0, 0)", "equivalent_wavevectors": 4, "frequency_cm-1": 12, "speed_km_per_s": 2.2, "lifetime_ps": 33, "percent_of_heat": 3.6}, {"branch": 3, "at": "q = (1/5, 0, 1/3)", "equivalent_wavevectors": 8, "frequency_cm-1": 20, "speed_km_per_s": 2.3, "lifetime_ps": 17, "percent_of_heat": 3.3}, {"branch": 1, "at": "q = (1/5, 0, 2/3)", "equivalent_wavevectors": 8, "frequency_cm-1": 15, "speed_km_per_s": 1.8, "lifetime_ps": 34, "percent_of_heat": 3.3}, {"branch": 1, "at": "q = (1/5, 1/5, 2/3)", "equivalent_wavevectors": 8, "frequency_cm-1": 14, "speed_km_per_s": 1.6, "lifetime_ps": 44, "percent_of_heat": 3.1}, {"branch": 1, "at": "q = (1/5, 0, 1/3)", "equivalent_wavevectors": 8, "frequency_cm-1": 8, "speed_km_per_s": 1.1, "lifetime_ps": 69, "percent_of_heat": 3.0}, {"branch": 2, "at": "q = (1/5, 0, 1/3)", "equivalent_wavevectors": 8, "frequency_cm-1": 12, "speed_km_per_s": 1.7, "lifetime_ps": 26, "percent_of_heat": 2.8}, {"branch": 1, "at": "q = (2/5, 1/5, 1/3)", "equivalent_wavevectors": 16, "frequency_cm-1": 16, "speed_km_per_s": 1.6, "lifetime_ps": 18, "percent_of_heat": 2.7}], "heat_capacity_weighted_anharmonic_linewidth_percent_of_frequency": 1.5, "cubic_forces_at_classical_thermal_displacements_percent_of_harmonic": 19, "four_phonon_percent_of_heat_carrying_phonons_scattering": 9, "tunnelling_percent_of_conductivity": 20}, "structure": {"origin_choice": 2, "cell": {"a": 12.158, "c": 21.407}, "sites": [["Be", "32g", 0.0964, 0.1258, 0.3119], ["I", "16d", 0, 0.25, 0.0071], ["I", "16e", 0.2075, 0, 0.25], ["I", "32g", 0.0263, 0.0191, 0.8758]], "relaxed_in": "r²SCAN+rVV10", "starting_structure": "a measured one from the Crystallography Open Database"}, "ground_state": {"method": "r²SCAN+rVV10", "program": "dft", "energy_above_hull_meV_per_atom": 0, "magnetic_order": "none"}, "notes_on_the_results": {"notes": ["The conductivity would be 9% higher without four-phonon scattering, and 3% higher in the relaxation-time approximation.", "Our own correction for the longest sound waves, which phono3py's mesh samples poorly, gives 11% of the conductivity.", "The grains' walls are taken to scatter every phonon. The conductivity in grains includes 0.14 W/(m K) of tunnelling, which was calculated again with the walls' scattering added to the modes' widths. The values by axis within one grain include tunnelling.", "Tunnelling isn't calculated again for the mean values without four-phonon scattering and with one isotope of each element, but is held at 0.14 W/(m K).", "By the fitted force constants, the lowest optical mode at Γ is 25 cm⁻¹, with 98% of its kinetic energy on I (40% on I1 and 38% on I3); and the lowest mode of the waves that double the cell, at q = (1/2, 0, 1/2), is 18 cm⁻¹, with 97% of its kinetic energy on I (48% on I3 and 25% on I1). Under 40 cm⁻¹ the fit can be off by tens of cm⁻¹, and can hide a weak instability. A mode can be low because its atoms are heavy, so these shares needn't show which atom is held most loosely.", "A separate calculation of its harmonic spectrum, by frozen waves, found no imaginary mode at its own wavevectors.", "The remaining notes are on the crystal's structure and ground state.", "The ground state's band edges weren't searched for again with spin–orbit coupling, so its gap with that may be too wide."]}, "run_times": {"this_property": ["Drawing of randomly displaced supercells: 3 s on 4 vCPUs (AMD EPYC).", "r²SCAN+rVV10 single point, 34 runs: from 21 s (144 atoms, 1 k-point) to 2.1 min (240 atoms, 2 k-points) on 16 vCPUs (Intel Xeon), summing to 39 min.", "r²SCAN DFPT permittivity and Born charges with their ground state (48 atoms, 2×2×2 k-mesh, further k-points of its own for the field's response): 1.8 min on 16 vCPUs (Intel Xeon).", "phono3py and FourPhonon, phonon Boltzmann transport with three-phonon scattering and randomly sampled four-phonon processes, after a fit of force constants to given forces (48 atoms, 150 three-phonon q-points): 8.1 min on 16 vCPUs (AMD EPYC).", "Together these used 13 vCPU-hours."]}}